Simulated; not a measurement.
{"formula": "NpAl3", "space_group": "Pm-3m", "property": "relaxed structure and formation energy", "method": {"name": "r²SCAN", "program": "dft", "known_error": "On compounds of Pa to Cm in our tests, with or without rVV10, it missed over 50 measured formation enthalpies by 0.07 to 0.08 eV per atom and 147 volumes by 2.2% on average. Its competing phases and elements may have used any of our builds."}, "notes": ["A learned potential took the relaxation's first steps, and DFT finished it. No distortion of lower symmetry was looked for, except any that an order of spins or orbitals brings, so the crystal may be unstable against one.", "In our tests the cohesive energies of Th to Cm missed by up to 1 eV per atom.", "The states at the Fermi level are averaged over about 0.1 eV.", "The formation energy is relative to α-Np and fcc Al.", "A real form can lie above another if it is made at high pressure or temperature. DFT can also misrank two forms, as r²SCAN puts rutile above anatase, and hcp Co above bcc.", "A partly filled 5f shell has several states in r²SCAN, and a calculation can end in one that is up to 0.1 eV per atom above the lowest, with another gap and another ranking of the magnetic orders. In our tests, r²SCAN's volumes for metals with moments on uranium, plutonium or americium ran from 6% too small to 15% too large.", "The moments on neptunium are the spins alone, without the orbital moment, which opposes the spin and is usually as large or larger. The real moments on neptunium, and their order, may be quite different, and in many such metals they vanish.", "Neptunium has no stable isotope, so this crystal is radioactive.", "DFT can miss strong correlation in the 5f bands of neptunium, so the real states at the Fermi level may be quite different.", "r²SCAN can give a metal moments that are too large, or that the real one lacks, and can choose the wrong order."], "caution": "Some of these results are doubtful; see the notes after them.", "values": {"formation_energy_eV_per_atom": -0.35, "energy_above_hull_meV_per_atom": 30, "cohesive_energy_eV_per_atom": 4.13, "band_gap_eV": 0.0, "states_at_fermi_level_per_eV_per_atom": 0.48, "unenhanced_sommerfeld_coefficient_mJ_per_K2_per_mol_of_atoms": 1.12, "density_g_per_cm3": 6.8, "volume_Å3_per_atom": 19.42, "magnetic_order": "antiferromagnetic", "kind_of_order_is_decided_in_this_method": true, "net_moment_μB_per_formula_unit": 0.0, "formation_energy_with_spin_orbit_eV_per_atom": -0.344, "band_gap_with_spin_orbit_eV": 0.0, "states_at_fermi_level_with_spin_orbit_per_eV_per_atom": 0.5, "dimensions_of_bonding": 3, "is_polar": false, "nearest_neighbours_Å": {"Np–Al": 3.02}, "neighbours": {"Np": "12 Al at 3.02 Å [cuboctahedron]", "Al": "4 Np at 3.02 Å and 8 Al at 3.02 Å [cuboctahedron]"}, "lowest_mixture_of_other_formulas": [{"formula": "NpAl4", "space_group": "Imma", "share_of_atoms": 0.625, "formation_energy_eV_per_atom": -0.319, "structure_is_from": "the Materials Project"}, {"formula": "NpAl2", "space_group": "Fd-3m", "share_of_atoms": 0.375, "formation_energy_eV_per_atom": -0.439, "structure_is_from": "the Materials Project"}], "energy_above_that_mixture_meV_per_atom": 14}, "measured": ["The measured magnetic order is antiferromagnetic, in a type II pattern, by neutron diffraction, on a polycrystal, at low temperature (Oddou et al., Journal of Magnetism and Magnetic Materials, 1994).", "The measured ordered moment of its Np atoms is about 1.3 μB, at a low temperature, by neutron diffraction and Mössbauer spectroscopy, on a polycrystal (Oddou et al., Journal of Magnetism and Magnetic Materials, 1994). In Np the orbital moment opposes the spin and is often the larger, so the measured moment can't be compared with a calculated spin, and any nearness of the two is chance.", "The measured Néel temperature is about 37 K, by neutron diffraction and Mössbauer spectroscopy, on a polycrystal (Oddou et al., Journal of Magnetism and Magnetic Materials, 1994).", "A real order can be non-collinear, or repeat over a longer distance than any of the few arrangements that are calculated.", "An ordered moment that is measured by neutrons includes the orbital part, and in an antiferromagnet is lowered by zero-point fluctuations of the spins, while a calculated one is the spin within a sphere.", "Measured: density 6.817 g/cm³ (X-ray density)."], "structure": {"cell": {"a": 4.267}, "sites": [["Np", "1a", 0, 0, 0], ["Al", "3c", 0, 0.5, 0.5]], "relaxed_in": "r²SCAN", "before_relaxation": {"source": "a calculated one from the Materials Project", "space_group": "Pm-3m", "cell": {"a": 4.241}, "sites": [["Np", "1a", 0, 0, 0], ["Al", "3c", 0, 0.5, 0.5]]}}, "notes_on_the_results": {"notes": ["The values with spin–orbit coupling rest on a further run, with no atom moved and the spins started along c. All the others leave it out. With Pa to Cm we haven't tested the coupling's effect on the formation energy, which can differ much between functionals. The coupling's change in the states at the Fermi level is only rough, above all near a band's edge, since its tetrahedra aren't corrected for the bands' curvature.", "The hull is built from a list of measured and predicted phases of these elements, in the same method. Most of those were relaxed by a learned potential and then loosely by DFT, which in a few left the potential's cell as it was. Where a further search of such a phase's structure and magnetic order ended lower and lowers the hull, that result counts.", "The crystal lies 30 meV per atom above another structure of this formula, one from the Materials Project in space group P6_3/mmc. That structure has a formation energy of −0.380 eV per atom and 19.8 Å³ per atom, and is listed with 8 atoms in its primitive cell. On its own mesh of k-points, that structure's gap is zero in r²SCAN.", "The relaxed crystal is itself among the listed phases, one from the Materials Project, and the Materials Project or the COD lists a sample in its space group.", "In its magnetic order, a distortion strains the crystal by up to 0.6%, which is averaged out in the structure that is given."]}, "run_times": {"relaxation_and_ground_state": ["r²SCAN single point, 10 runs (spin-polarised): from 6 s (4 atoms, 108 k-points) to 65 s (8 atoms, 512 k-points) on 4 vCPUs (AMD EPYC), summing to 4.6 min.", "r²SCAN relaxation (4 atoms, 500 k-points, spin-polarised, 4 steps): 20 s on 4 vCPUs (AMD EPYC).", "r²SCAN relaxation, 3 runs (spin-polarised): from 26 s (4 atoms, 2,916 k-points, 4 steps) to 50 s (8 atoms, 216 k-points, 5 steps) on 16 vCPUs (AMD EPYC), summing to 1.8 min.", "r²SCAN single point with band energies (8 atoms, 512 k-points, bands at 153 k-points, spin-polarised): 22 s on 16 vCPUs (AMD EPYC).", "r²SCAN single point with density of states (8 atoms, 175 k-points, 1,400-point k-mesh for the density of states, spin-polarised): 14 s on 16 vCPUs (AMD EPYC).", "r²SCAN+SOC single point with density of states (8 atoms, 175 k-points, 1,400-point k-mesh for the density of states): 77 s on 16 vCPUs (AMD EPYC).", "Together these used 78 vCPU-minutes."]}}